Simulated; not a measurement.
{"formula": "CaY2In3", "space_group": "P4/mmm", "property": "relaxed structure and formation energy", "method": {"name": "r²SCAN", "program": "dft", "known_error": "On alloys and other crystals with few anions or none in our tests, it missed measured formation enthalpies by 0.05 eV per atom and volumes by 1.5% on average. Its competing phases and elements may have used one too. Put on one zero, their energies agreed within 0.13 meV per atom in nine of ten, but about one magnetic run in fifty ended in another state."}, "notes": ["DFT took every step of the relaxation. No distortion of lower symmetry was looked for, except any that an order of spins or orbitals brings, so the crystal may be unstable against one.", "The hull is built from a list of measured and predicted phases of these elements, in the same method. Most of those were relaxed by a learned potential and then loosely by DFT, which in a few left the potential's cell as it was.", "In our tests the cohesive energies of 22 transition metals missed by 0.4 eV per atom on average, and a compound carries its elements' errors in proportion.", "The states at the Fermi level are averaged over about 0.1 eV.", "A label such as In1 counts that element's sites, in the structure's order.", "The formation energy is relative to fcc Ca, hcp Y (ferromagnetic in r²SCAN, unlike the real metal; the moments lower that metal by about 40 meV per Y atom) and tetragonal In.", "Our list of phases has no other structure of this formula, so none was compared."], "caution": "Some of these results are doubtful; see the notes after them.", "values": {"formation_energy_eV_per_atom": -0.593, "energy_above_hull_meV_per_atom": 16, "cohesive_energy_eV_per_atom": 3.51, "band_gap_eV": 0.0, "states_at_fermi_level_per_eV_per_atom": 0.57, "unenhanced_sommerfeld_coefficient_mJ_per_K2_per_mol_of_atoms": 1.35, "density_g_per_cm3": 5.77, "volume_Å3_per_atom": 26.97, "magnetic_order": "none", "dimensions_of_bonding": 3, "is_polar": false, "nearest_neighbours_Å": {"Y–In": 3.25, "Ca–In": 3.29}, "neighbours": {"Ca": "8 In at 3.29 Å and 4 Ca at 3.72 Å", "Y": "8 In (4 at 3.25 and 4 at 3.27 Å) and 4 Y at 3.72 Å", "In1": "8 Y at 3.27 Å and 4 In at 3.72 Å", "In2": "4 Y at 3.25 Å, 4 Ca at 3.29 Å and 4 In at 3.72 Å"}, "shortest_distances_of_other_pairs_Å": {"Ca–Y": 3.89}, "lowest_mixture_of_other_formulas": [{"formula": "YIn", "space_group": "Cmcm", "share_of_atoms": 0.667, "formation_energy_eV_per_atom": -0.621, "structure_is_by_analogy": true}, {"formula": "CaIn", "space_group": "I4/mmm", "share_of_atoms": 0.333, "formation_energy_eV_per_atom": -0.586, "structure_is_from": "the Materials Project"}], "energy_above_that_mixture_meV_per_atom": 16}, "structure": {"cell": {"a": 3.725, "c": 11.661}, "sites": [["Ca", "1a", 0, 0, 0], ["Y", "2g", 0, 0, 0.3337], ["In", "1d", 0.5, 0.5, 0.5], ["In", "2h", 0.5, 0.5, 0.1697]], "relaxed_in": "r²SCAN", "before_relaxation": {"source": "a calculated one from the Alexandria database", "space_group": "P4/mmm", "cell": {"a": 3.669, "c": 12.129}, "sites": [["Ca", "1a", 0, 0, 0], ["Y", "2g", 0, 0, 0.3336], ["In", "1d", 0.5, 0.5, 0.5], ["In", "2h", 0.5, 0.5, 0.1698]]}}, "notes_on_the_results": {"notes": ["Started from a learned potential's guess instead, DFT relaxes the crystal into another form, which isn't clearly lower.", "The YIn in the mixture lies 17 meV per atom below a measured form, which is in space group Pm-3m (COD 1539397).", "The relaxed crystal is itself among the listed phases, one from Alexandria.", "No lower state came from starting with parallel or opposed spins."]}, "run_times": {"relaxation_and_ground_state": ["The learned potential PET-MAD, first guess at the structure, which DFT may not use (6 atoms): 28 s on 4 vCPUs (AMD EPYC).", "r²SCAN single point, 26 runs: from 6 s (6 atoms, 196 k-points, light settings) to 32 s (6 atoms, 576 k-points, spin-polarised) on 4 vCPUs (AMD EPYC), summing to 6.3 min.", "r²SCAN single point, 7 runs (spin-polarised): from 9 s (12 atoms, 128 k-points, light settings) to 19 s (24 atoms, 64 k-points, light settings) on 16 vCPUs (AMD EPYC), summing to 90 s.", "r²SCAN relaxation (6 atoms, 256 k-points, spin-polarised, 6 steps): 18 s on 16 vCPUs (AMD EPYC).", "r²SCAN relaxation, 2 runs (6 atoms, 4 steps): 11 s (128 k-points) and 16 s (256 k-points) on 4 vCPUs (AMD EPYC).", "r²SCAN single point with band energies (6 atoms, 288 k-points, bands at 149 k-points): 21 s on 4 vCPUs (AMD EPYC).", "Together these used 59 vCPU-minutes."]}}